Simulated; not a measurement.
{"formula": "Mg7Ag12Ga", "space_group": "R3m", "property": "relaxed structure and formation energy", "method": {"name": "r²SCAN", "program": "dft", "known_error": "On alloys and other crystals with few anions or none in our tests, it missed measured formation enthalpies by 0.05 eV per atom and volumes by 1.5% on average. Its competing phases and elements may have used any of our builds. Put on one zero, their energies agreed within 0.13 meV per atom in nine of ten, but about one magnetic run in fifty ended in another state."}, "notes": ["A learned potential took the relaxation's first steps, and DFT finished it. No distortion of lower symmetry was looked for, except any that an order of spins or orbitals brings, so the crystal may be unstable against one.", "The hull is built from a list of measured and predicted phases of these elements, in the same method. Most of those were relaxed by a learned potential and then loosely by DFT, which in a few left the potential's cell as it was.", "In our tests the cohesive energies of 22 transition metals missed by 0.4 eV per atom on average, and a compound carries its elements' errors in proportion.", "The states at the Fermi level are averaged over about 0.1 eV.", "A label such as Mg1 counts that element's sites, in the structure's order.", "The formation energy is relative to hcp Mg, fcc Ag and α-Ga.", "Our list of phases has no other structure of this formula, so none was compared.", "The relaxed crystal is itself among the listed phases, one from the Materials Project."], "structure": {"cell": {"a": 4.635, "c": 56.776}, "sites": [["Mg", "3a", 0, 0, 0], ["Mg", "3a", 0, 0, 0.1009], ["Mg", "3a", 0, 0, 0.2012], ["Mg", "3a", 0, 0, 0.3994], ["Mg", "3a", 0, 0, 0.5005], ["Mg", "3a", 0, 0, 0.6012], ["Mg", "3a", 0, 0, 0.8009], ["Ag", "3a", 0, 0, 0.0506], ["Ag", "3a", 0, 0, 0.1509], ["Ag", "3a", 0, 0, 0.25], ["Ag", "3a", 0, 0, 0.3001], ["Ag", "3a", 0, 0, 0.3498], ["Ag", "3a", 0, 0, 0.4502], ["Ag", "3a", 0, 0, 0.5514], ["Ag", "3a", 0, 0, 0.6507], ["Ag", "3a", 0, 0, 0.7005], ["Ag", "3a", 0, 0, 0.7507], ["Ag", "3a", 0, 0, 0.8519], ["Ag", "3a", 0, 0, 0.9493], ["Ga", "3a", 0, 0, 0.9007]], "relaxed_in": "r²SCAN", "before_relaxation": {"source": "a calculated one from the Materials Project", "space_group": "R3m", "cell": {"a": 4.683, "c": 57.404}, "sites": [["Mg", "3a", 0, 0, 0], ["Mg", "3a", 0, 0, 0.1], ["Mg", "3a", 0, 0, 0.2], ["Mg", "3a", 0, 0, 0.3999], ["Mg", "3a", 0, 0, 0.5], ["Mg", "3a", 0, 0, 0.6003], ["Mg", "3a", 0, 0, 0.8], ["Ag", "3a", 0, 0, 0.0501], ["Ag", "3a", 0, 0, 0.1501], ["Ag", "3a", 0, 0, 0.2499], ["Ag", "3a", 0, 0, 0.3], ["Ag", "3a", 0, 0, 0.35], ["Ag", "3a", 0, 0, 0.45], ["Ag", "3a", 0, 0, 0.5501], ["Ag", "3a", 0, 0, 0.6501], ["Ag", "3a", 0, 0, 0.7], ["Ag", "3a", 0, 0, 0.7501], ["Ag", "3a", 0, 0, 0.8501], ["Ag", "3a", 0, 0, 0.9499], ["Ga", "3a", 0, 0, 0.9001]]}}, "values": {"formation_energy_eV_per_atom": -0.15, "energy_above_hull_meV_per_atom": 13, "cohesive_energy_eV_per_atom": 2.61, "band_gap_eV": 0.0, "states_at_fermi_level_per_eV_per_atom": 0.26, "unenhanced_sommerfeld_coefficient_mJ_per_K2_per_mol_of_atoms": 0.62, "density_g_per_cm3": 7.24, "volume_Å3_per_atom": 17.6, "magnetic_order": "none", "dimensions_of_bonding": 3, "is_polar": true, "nearest_neighbours_Å": {"Ag–Ga": 2.76, "Mg–Ag": 2.77, "Ag–Ag": 2.83}, "neighbours": {"Mg1": "14 Ag (8 at 2.83 to 2.88 and 6 at 3.28 to 3.29 Å)", "Mg2, Mg5 and Mg7": "8 Ag at 2.83 to 2.89 Å and 6 Mg at 3.26 to 3.33 Å", "Mg3": "8 Ag at 2.77 to 2.85 Å, 3 Ga at 3.26 Å and 3 Mg at 3.30 Å", "Mg4": "11 Ag (8 at 2.81 to 2.89 and 3 at 3.24 Å) and 3 Mg at 3.33 Å", "Mg6": "11 Ag (8 at 2.80 to 2.86 and 3 at 3.24 Å) and 3 Ga at 3.30 Å", "Ag1": "5 Mg (3 at 2.82, 1 at 2.85 and 1 at 2.87 Å) and 9 Ag (3 at 2.84, 3 at 3.28 and 3 at 3.30 Å)", "Ag2 and Ag6": "8 Mg at 2.83 to 2.89 Å and 6 Ag at 3.26 to 3.31 Å", "Ag3": "4 Mg (1 at 2.77 and 3 at 2.86 Å), 3 Ga at 2.83 Å and 7 Ag (1 at 2.84, 3 at 3.23 and 3 at 3.26 Å)", "Ag4 and Ag9": "8 Ag at 2.83 to 2.85 Å and 6 Mg at 3.24 to 3.29 Å", "Ag5 and Ag8": "4 Mg at 2.81 to 2.83 Å and 10 Ag (4 at 2.83 to 2.85 and 6 at 3.25 to 3.32 Å)", "Ag7": "3 Ga at 2.82 Å, 5 Mg (1 at 2.83, 3 at 2.84 and 1 at 2.89 Å) and 6 Ag (3 at 3.23 and 3 at 3.26 Å)", "Ag10": "7 Mg (3 at 2.84, 1 at 2.85 and 3 at 2.86 Å) and 7 Ag (1 at 2.85, 3 at 3.26 and 3 at 3.28 Å)", "Ag11": "1 Ga at 2.77 Å, 7 Mg (3 at 2.82, 3 at 2.87 and 1 at 2.89 Å) and 6 Ag (3 at 3.26 and 3 at 3.31 Å)", "Ag12": "1 Ga at 2.76 Å, 4 Mg (3 at 2.80 and 1 at 2.88 Å) and 9 Ag (3 at 2.85, 3 at 3.26 and 3 at 3.32 Å)", "Ga": "8 Ag at 2.76 to 2.83 Å and 6 Mg (3 at 3.26 and 3 at 3.30 Å)"}, "lowest_mixture_of_other_formulas": [{"formula": "MgAg3", "space_group": "Cmcm", "share_of_atoms": 0.5, "formation_energy_eV_per_atom": -0.13, "structure_is_by_analogy": true}, {"formula": "MgAg", "space_group": "Pm-3m", "share_of_atoms": 0.35, "formation_energy_eV_per_atom": -0.211, "structure_is_from": "the Materials Project"}, {"formula": "MgAgGa", "space_group": "P-62m", "share_of_atoms": 0.15, "formation_energy_eV_per_atom": -0.156, "structure_is_by_analogy": true}], "energy_above_that_mixture_meV_per_atom": 13}, "notes_on_the_results": {"notes": ["No lower state came from starting with parallel spins."]}, "run_times": {"relaxation_and_ground_state": ["r²SCAN single point, 2 runs (20 atoms): 20 s (25 k-points, spin-polarised) and 40 s (121 k-points, light settings) on 4 vCPUs (Intel Xeon).", "r²SCAN single point, 3 runs (20 atoms): from 12 s (121 k-points, spin-polarised, light settings) to 18 s (289 k-points) on 16 vCPUs (Intel Xeon), summing to 45 s.", "r²SCAN relaxation (20 atoms, 128 k-points, 4 steps): 28 s on 16 vCPUs (Intel Xeon).", "r²SCAN single point with band energies (20 atoms, 169 k-points, bands at 88 k-points): 32 s on 16 vCPUs (Intel Xeon).", "Together these used 32 vCPU-minutes."]}}